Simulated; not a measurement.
{"property": "binding energies and charge levels of a defect pair", "host": "wurtzite BeO", "formula": "BeO", "space_group": "P6_3mc", "defect": "B on a site of Be next to F on a site of O", "symbol": "B_Be–F_O", "method": "The defects' values and the gaps are calculated by DFT, and not measured. The main ones are the hybrid HSE06's, with PBE0's and r²SCAN's beside them where those were obtained. The program is the DFT code, a plane-wave PAW code, at 420 eV, with one mean-value k-point in each supercell. In every functional the cell is held at r²SCAN's lattice, and the host's sites and the distances between them are r²SCAN's. At each charge r²SCAN relaxed many starts in the small cell (sites, bonds made or broken, spins and random moves), and the best of those in the main cell. HSE06 then relaxed the best few at the charges that might be stable, with further starts where a carrier might settle on one atom. PBE0, whose gap is wider, relaxed HSE06's lowest states again. Charged cells have Kumagai and Oba's correction (Phys. Rev. B 89, 195205), by our own code, with the static permittivity. Band edges are the perfect crystal's in the same functional, a hybrid's from a coarse mesh plus r²SCAN's change to a fine one, and they aren't shifted to the measured gap. As a check of the size, r²SCAN's lowest structures were relaxed again in the large cell. There is no spin–orbit coupling, dispersion term or vibrational energy. Each run's spin is collinear and fixed. Open shells with no net spin were tried only on dangling bonds in a covalent crystal, or where some moments had turned over by themselves. Holes on separate anions were mostly tried only with parallel spins, so their net spin is undecided.", "known_error": "Against 60 measured levels of pairs, most of them in Si and none a deep one in an oxide, this method's HSE06 missed by 0.09 eV on average and by at most 0.42, so close levels or spins may be in the wrong order, and 14 of the 60 came out metastable or at or beyond a band's edge. Against 18 measured binding energies HSE06 missed by 0.21 eV on average and by at most 0.74, nearly always binding too strongly. Other functionals' values weren't checked against measurements. Levels in wide-gap oxides and nitrides are probably less sure, since they move with the share of exact exchange. The large cell moved about 95% of r²SCAN's levels and bindings by 0.09 eV or less, though it tends to move a layered host's further. Searching 61 defects again, with three times the random moves, found a lower state in HSE06 for 5 of them, by 0.2 to 0.5 eV, and at 7 of 183 stable charges.", "definitions": "The two parts are nearest neighbours of their kinds of site, and an interstitial lies beside its partner or on an atom beside it. A binding energy is the separate parts' energy less the pair's, so it's positive where they attract. At a fixed charge the parts share it in the cheapest way that their counted states allow, which may leave a hole (h⁺) or an electron (e⁻) to the crystal. At a given Fermi level each has its own stable charge, and electrons come and go at that level. A neutral defect is the lowest of its neutral state and its charged ones with their carriers given to the crystal, at the band's edge or self-trapped. Each charge has the lowest sites, shape and spin that were found for it, so a level may join states on unlike sites. Levels are thermodynamic. Stable charges, structures and unlabelled values are HSE06's. A level at or just beyond an edge is of a localised state, and may lie inside the real gap, above all where HSE06's is too narrow. Another functional's values are for the same charges, from its own valence band, and may lie outside its own gap. They're left out where no such state was obtained in it, or its lowest isn't counted. A state isn't counted if a carrier has over 30% of its weight spread on the far half of the atoms, so shallow, hydrogen-like levels are missing, and such a donor or acceptor shows as charged across the gap. Nor is one in which the host breaks down at an extreme charge, by joining its anions with more holes than the parts bring or by further atoms leaving their sites, though most that have a milder charge's shape do count, as do most pairs with v_O at +2. Such states weren't searched in full. A state's energy is its cell's less the perfect cell's, with its electrons exchanged at the valence band's top and no reservoir for its atoms. Its nearest atoms are in Å from its middle. An atom's moment is the spin in its share of the cell, which can be a neighbour's dangling bond's. A small v is a vacancy.", "notes_with_values_in_HSE06_unless_they_name_another_method": ["Some of these results are doubtful; see the notes after them."], "band_gap_eV": {"HSE06": 9.58, "PBE0": 10.33, "r2SCAN": 8.55}, "binding_energies": {"at_fixed_charge": [{"reaction": "B_Be(+1) + F_O(+1) → B_Be–F_O(+2)", "binding_eV": {"HSE06": -0.98, "PBE0": -0.98, "r2SCAN": -0.96, "r2SCAN_in_the_large_cell": -0.96}}, {"reaction": "B_Be(0) + F_O(+1) → B_Be–F_O(+1)", "binding_eV": {"HSE06": 1.19, "r2SCAN": 1.22}}, {"reaction": "B_Be(-1) + F_O(+1) → B_Be–F_O(0)", "binding_eV": {"HSE06": 1.77, "PBE0": 1.77, "r2SCAN": 1.79, "r2SCAN_in_the_large_cell": 1.78}}, {"reaction": "B_Be(-1) + F_O(0) → B_Be–F_O(-1)", "binding_eV": {"HSE06": 2.32, "PBE0": 2.33, "r2SCAN": 2.45, "r2SCAN_in_the_large_cell": 2.46}}, {"reaction": "B_Be(-1) + F_O(-1) → B_Be–F_O(-2)", "binding_eV": {"HSE06": 2.0, "PBE0": 2.0, "r2SCAN": 2.16, "r2SCAN_in_the_large_cell": 2.18}}, {"reaction": "B_Be(-2) + F_O(-1) → B_Be–F_O(-3)", "binding_eV": {"HSE06": 2.76, "PBE0": 2.76, "r2SCAN": 2.88, "r2SCAN_in_the_large_cell": 2.88}}, {"reaction": "B_Be(-3) + F_O(-1) → B_Be–F_O(-4)", "binding_eV": {"HSE06": 2.09, "PBE0": 2.1, "r2SCAN": 2.23, "r2SCAN_in_the_large_cell": 2.26}}], "by_fermi_level_in_HSE06": [{"fermi_level": "the valence band's top", "reaction": "B_Be(+1) + F_O(+1) → B_Be–F_O(+2)", "binding_eV": {"HSE06": -0.98}}, {"fermi_level": "mid-gap", "reaction": "B_Be(+1) + F_O(+1) → B_Be–F_O(+2)", "binding_eV": {"HSE06": -0.98}}, {"fermi_level": "the conduction band's bottom", "reaction": "B_Be(-4) + F_O(-3) → B_Be–F_O(-4) + 3 e⁻", "binding_eV": {"HSE06": -0.12}}], "between_neutral_defects_in_HSE06": {"binding_eV": {"HSE06": 3.26}, "with_their_carriers_in_the_crystal": []}, "further_apart_in_r2SCAN": {"charge": 2, "about": "Some pairings beyond nearest neighbours, on the nearest pair's kinds of site, each relaxed once at its spin, with no search. A negative energy means that it's bound more strongly.", "pairings": [{"sites_apart_Å": 2.72, "energy_above_the_nearest_pair_eV": {"r2SCAN": -0.27}}, {"sites_apart_Å": 3.15, "energy_above_the_nearest_pair_eV": {"r2SCAN": -0.36}}, {"sites_apart_Å": 3.16, "energy_above_the_nearest_pair_eV": {"r2SCAN": -0.35}}, {"sites_apart_Å": 3.83, "energy_above_the_nearest_pair_eV": {"r2SCAN": -0.45}}]}}, "stable_charges_in_HSE06": [2, 1, 0, -1, -2, -3, -4], "charge_transition_levels": [{"transition": "(+2/+1)", "above_valence_band_eV": {"HSE06": 5.92, "PBE0": 6.31, "r2SCAN": 5.02, "r2SCAN_in_the_large_cell": 5.02}, "below_conduction_band_in_HSE06_eV": 3.66}, {"transition": "(+1/0)", "above_valence_band_eV": {"HSE06": 6.15, "PBE0": 6.55, "r2SCAN": 5.49, "r2SCAN_in_the_large_cell": 5.5}, "below_conduction_band_in_HSE06_eV": 3.42}, {"transition": "(0/-1)", "above_valence_band_eV": {"HSE06": 7.67, "PBE0": 8.06, "r2SCAN": 6.78, "r2SCAN_in_the_large_cell": 6.76}, "below_conduction_band_in_HSE06_eV": 1.91}, {"transition": "(-1/-2)", "above_valence_band_eV": {"HSE06": 7.71, "PBE0": 8.1, "r2SCAN": 7.0, "r2SCAN_in_the_large_cell": 6.98}, "below_conduction_band_in_HSE06_eV": 1.87}, {"transition": "(-2/-3)", "above_valence_band_eV": {"HSE06": 8.07, "PBE0": 8.46, "r2SCAN": 7.24, "r2SCAN_in_the_large_cell": 7.27}, "below_conduction_band_in_HSE06_eV": 1.5}, {"transition": "(-3/-4)", "above_valence_band_eV": {"HSE06": 8.64, "PBE0": 9.03, "r2SCAN": 7.95, "r2SCAN_in_the_large_cell": 7.92}, "below_conduction_band_in_HSE06_eV": 0.94}], "parts_alone": {"B_Be": {"stable_charges_in_HSE06": [1, -1, -3, -4], "charge_transition_levels": [{"transition": "(+1/-1)", "above_valence_band_eV": {"HSE06": 7.41, "PBE0": 7.81, "r2SCAN": 6.63, "r2SCAN_in_the_large_cell": 6.63}, "below_conduction_band_in_HSE06_eV": 2.16}, {"transition": "(-1/-3)", "above_valence_band_eV": {"HSE06": 8.4, "PBE0": 8.79, "r2SCAN": 7.63, "r2SCAN_in_the_large_cell": 7.64}, "below_conduction_band_in_HSE06_eV": 1.18}, {"transition": "(-3/-4)", "above_valence_band_eV": {"HSE06": 8.71, "PBE0": 9.09, "r2SCAN": 7.85, "r2SCAN_in_the_large_cell": 7.91}, "below_conduction_band_in_HSE06_eV": 0.87}], "levels_of_metastable_charges_between": [{"transition": "(+1/0)", "above_valence_band_eV": {"HSE06": 8.1, "r2SCAN": 7.21}, "below_conduction_band_in_HSE06_eV": 1.48}, {"transition": "(0/-1)", "above_valence_band_eV": {"HSE06": 6.73, "r2SCAN": 6.06}, "below_conduction_band_in_HSE06_eV": 2.84}, {"transition": "(-1/-2)", "above_valence_band_eV": {"HSE06": 8.83, "PBE0": 9.22, "r2SCAN": 7.96, "r2SCAN_in_the_large_cell": 7.98}, "below_conduction_band_in_HSE06_eV": 0.75}, {"transition": "(-2/-3)", "above_valence_band_eV": {"HSE06": 7.97, "PBE0": 8.36, "r2SCAN": 7.3, "r2SCAN_in_the_large_cell": 7.31}, "below_conduction_band_in_HSE06_eV": 1.61}]}, "F_O": {"stable_charges_in_HSE06": [1, -1, -3], "charge_transition_levels": [{"transition": "(+1/-1)", "above_valence_band_eV": {"HSE06": 7.81, "PBE0": 8.19, "r2SCAN": 7.08, "r2SCAN_in_the_large_cell": 7.07}, "below_conduction_band_in_HSE06_eV": 1.77}, {"transition": "(-1/-3)", "above_valence_band_eV": {"HSE06": 8.91, "PBE0": 9.3, "r2SCAN": 8.18, "r2SCAN_in_the_large_cell": 8.2}, "below_conduction_band_in_HSE06_eV": 0.67}], "levels_of_metastable_charges_between": [{"transition": "(+1/0)", "above_valence_band_eV": {"HSE06": 8.22, "PBE0": 8.62, "r2SCAN": 7.44, "r2SCAN_in_the_large_cell": 7.44}, "below_conduction_band_in_HSE06_eV": 1.35}, {"transition": "(0/-1)", "above_valence_band_eV": {"HSE06": 7.39, "PBE0": 7.77, "r2SCAN": 6.71, "r2SCAN_in_the_large_cell": 6.7}, "below_conduction_band_in_HSE06_eV": 2.19}, {"transition": "(-1/-2)", "above_valence_band_eV": {"HSE06": 9.42, "PBE0": 9.81, "r2SCAN": 8.6, "r2SCAN_in_the_large_cell": 8.58}, "below_conduction_band_in_HSE06_eV": 0.15}, {"transition": "(-2/-3)", "above_valence_band_eV": {"HSE06": 8.4, "PBE0": 8.79, "r2SCAN": 7.77, "r2SCAN_in_the_large_cell": 7.83}, "below_conduction_band_in_HSE06_eV": 1.18}]}}, "states": [{"method": "HSE06", "charge": 2, "stable_for_fermi_levels_eV": [0.0, 5.92], "net_spin_μB": 0, "structure": "One B lies 0.45 Å from a 4-fold site of Be, with 3 O at 1.40 Å. One F lies on a 4-fold site of O, with 3 Be at 1.75 Å and 1 B at 2.22 Å. Those two atoms are 2.22 Å apart.", "energy_eV": {"HSE06": -308.382}, "of_which_Kumagai_Oba_correction_eV": 0.989, "nearest_atoms": ["B 0.00 0.00 -1.11", "F 0.00 0.00 1.11", "O 1.21 -0.70 -1.19", "O 0.00 1.40 -1.19", "O -1.21 -0.70 -1.19", "Be 1.46 -0.84 1.59", "Be -1.46 -0.84 1.59", "Be 0.00 1.68 1.59"], "next_state_found": {"method": "HSE06", "higher_by_eV": {"HSE06": 0.06}, "net_spin_μB": 0, "structure": "One B lies 0.41 Å from a 4-fold site of Be, with 3 O at 1.40 Å. One F lies on a 4-fold site of O, with 3 Be at 1.74 to 1.80 Å and 1 B at 2.17 Å. Those two atoms are 2.17 Å apart."}}, {"method": "HSE06", "charge": 1, "stable_for_fermi_levels_eV": [5.92, 6.15], "net_spin_μB": 1, "structure": "One B lies on a 4-fold site of Be, with 3 O at 1.50 Å. One F lies 0.50 Å from a 4-fold site of O, with 3 Be at 1.66 to 1.67 Å. Those two atoms are 2.37 Å apart. Its largest moments, in μB, are 0.63 on B and 0.11 on F.", "energy_eV": {"HSE06": -302.462}, "of_which_Kumagai_Oba_correction_eV": 0.25, "nearest_atoms": ["B -0.96 0.56 0.42", "F 0.96 -0.56 -0.42", "O -0.88 0.51 1.91", "O -0.86 1.94 -0.15", "O -2.11 -0.23 -0.15", "Be 0.61 -2.01 0.32", "Be 2.05 0.47 0.32", "Be 0.62 -0.36 -2.04"], "next_state_found": {"method": "HSE06", "higher_by_eV": {"HSE06": 0.08}, "net_spin_μB": 1, "structure": "One B lies 0.72 Å from a 4-fold site of Be, with 3 O at 1.47 to 1.48 Å and 2 Be at 2.13 Å. One F lies on a 4-fold site of O, with 3 Be at 1.70 to 1.74 Å. Those two atoms are 2.57 Å apart. Its largest moments, in μB, are 0.53 on B."}}, {"method": "HSE06", "charge": 0, "stable_for_fermi_levels_eV": [6.15, 7.67], "net_spin_μB": 0, "structure": "One B lies 0.82 Å from a 4-fold site of Be, with 3 O at 1.46 to 1.60 Å and 2 Be at 1.89 to 1.97 Å. One F lies on a 4-fold site of O, with 3 Be at 1.66 to 1.72 Å. Those two atoms are 2.72 Å apart. Of the host's other atoms, these have drawn together: Be–Be from 2.69 to 2.18 Å. Of the host's other atoms, these have drawn apart: O–Be from 1.64 to 2.29 Å.", "energy_eV": {"HSE06": -296.309}, "of_which_Kumagai_Oba_correction_eV": 0, "nearest_atoms": ["B 0.08 1.30 0.38", "F -0.08 -1.30 -0.38", "O 1.21 0.83 -0.41", "O -1.33 1.20 -0.32", "O -0.04 0.59 1.80", "Be -1.49 -1.90 0.25", "Be 1.39 -1.91 0.25", "Be -0.06 -1.07 -2.08", "Be 1.00 2.95 0.41", "Be -1.17 2.82 0.31"], "next_state_found": {"method": "HSE06", "higher_by_eV": {"HSE06": 0.1}, "net_spin_μB": 0, "structure": "One B lies on a 4-fold site of Be, with 3 O at 1.54 to 1.68 Å and 1 Be at 1.96 Å. One F lies 0.72 Å from a 4-fold site of O, with 3 Be at 1.61 to 1.64 Å. Those two atoms are 2.46 Å apart. Of the host's other atoms, these have drawn apart: Be–O from 1.64 to 2.45 Å."}}, {"method": "HSE06", "charge": -1, "stable_for_fermi_levels_eV": [7.67, 7.71], "net_spin_μB": 1, "structure": "One B lies 0.70 Å from a 4-fold site of Be, with 2 O at 1.53 to 1.54 Å and 2 Be at 1.82 to 2.01 Å. One F lies 0.68 Å from a 4-fold site of O, with 3 Be at 1.58 to 1.79 Å. Those two atoms are 2.38 Å apart. Of the host's other atoms, these have drawn together: Be–Be from 2.69 to 2.17 Å. Of the host's other atoms, these have drawn apart: Be–O from 1.64 to 2.31 Å. Its largest moments, in μB, are 0.60 on B.", "energy_eV": {"HSE06": -288.638}, "of_which_Kumagai_Oba_correction_eV": 0.235, "nearest_atoms": ["B -1.03 -0.19 0.58", "F 1.03 0.19 -0.58", "O -2.34 -0.10 -0.21", "O -1.03 -0.78 2.00", "Be 0.53 -0.01 -2.07", "Be 1.93 -0.82 0.26", "Be 0.03 1.28 0.43", "Be -2.12 1.48 0.36", "O 3.27 -0.03 -0.26"], "next_state_found": {"method": "HSE06", "higher_by_eV": {"HSE06": 0.29}, "net_spin_μB": 1, "structure": "One F lies 0.82 Å from a 4-fold site of O, with 3 Be at 1.55 to 1.79 Å. One B lies 0.58 Å from a 4-fold site of Be, with 2 O at 1.49 to 1.61 Å and 2 Be at 2.01 to 2.07 Å. Those two atoms are 2.38 Å apart. Of the host's other atoms, these have drawn apart: O–Be from 1.64 to 2.51 Å. Its largest moments, in μB, are 0.50 on B, 0.11 on Be and 0.10 on Be."}}, {"method": "HSE06", "charge": -2, "stable_for_fermi_levels_eV": [7.71, 8.07], "net_spin_μB": 0, "structure": "One F lies 0.78 Å from a 4-fold site of O, with 3 Be at 1.54 to 1.74 Å. One B lies 0.82 Å from a 4-fold site of Be, with 1 O at 1.45 Å and 4 Be at 1.90 to 2.02 Å. Those two atoms are 2.26 Å apart. Of the host's other atoms, these have drawn together: Be–Be from 2.69 to 2.05 Å. Of the host's other atoms, these have drawn apart: Be–O from 1.64 to 2.55 Å and O–Be from 1.64 to 2.33 Å.", "energy_eV": {"HSE06": -280.93}, "of_which_Kumagai_Oba_correction_eV": 0.921, "nearest_atoms": ["F 0.66 -0.47 -0.79", "B -0.66 0.47 0.79", "O -1.28 0.70 2.08", "Be 0.20 -0.16 -2.23", "Be 1.29 0.69 0.29", "Be -0.22 -1.35 0.43", "Be -0.02 2.26 0.35", "Be 0.21 -0.23 2.48", "O 0.13 -1.74 -2.61"], "next_state_found": {"method": "HSE06", "higher_by_eV": {"HSE06": 0.04}, "net_spin_μB": 0, "structure": "One F lies 0.81 Å from a 4-fold site of O, with 3 Be at 1.56 to 1.76 Å. One B lies 0.64 Å from a 4-fold site of Be, with 2 O at 1.53 to 1.75 Å and 3 Be at 1.91 to 1.93 Å. Those two atoms are 2.33 Å apart. Of the host's other atoms, these have drawn together: Be–Be from 2.69 to 2.00 Å. Of the host's other atoms, these have drawn apart: O–Be from 1.64 to 2.61 Å, O–Be from 1.64 to 2.16 Å and O–Be from 1.64 to 2.25 Å."}}, {"method": "HSE06", "charge": -3, "stable_for_fermi_levels_eV": [8.07, 8.64], "net_spin_μB": 1, "structure": "One B lies 0.85 Å from a 4-fold site of Be, with 1 O at 1.54 Å and 5 Be at 1.94 to 2.00 Å. One F lies 0.81 Å from a 4-fold site of O, with 3 Be at 1.51 to 1.75 Å. Those two atoms are 2.21 Å apart. Of the host's other atoms, these have drawn together: Be–Be from 2.69 to 2.02 Å and Be–Be from 2.69 to 2.02 Å. Of the host's other atoms, these have drawn apart: O–Be from 1.64 to 2.63 Å and O–Be from 1.64 to 2.63 Å. Its largest moments, in μB, are 0.51 on B.", "energy_eV": {"HSE06": -272.858}, "of_which_Kumagai_Oba_correction_eV": 2.04, "nearest_atoms": ["B 0.00 -0.76 0.81", "F 0.00 0.76 -0.81", "Be 0.00 0.19 -2.21", "O 0.00 -1.43 2.20", "Be -1.23 0.72 0.42", "Be 1.24 0.72 0.42", "Be 0.00 0.26 2.46", "Be 1.91 -1.18 0.38", "Be -1.91 -1.18 0.38", "O -1.41 0.94 -2.59", "O 1.40 0.94 -2.58"], "next_state_found": {"method": "HSE06", "higher_by_eV": {"HSE06": 0.26}, "net_spin_μB": 1, "structure": "One B lies 0.83 Å from a 4-fold site of Be, with 1 O at 1.53 Å and 4 Be at 1.84 to 1.94 Å. One F lies 0.79 Å from a 4-fold site of O, with 3 Be at 1.53 to 1.74 Å. Those two atoms are 2.25 Å apart. Of the host's other atoms, these have drawn together: Be–Be from 2.69 to 1.99 Å and Be–Be from 2.68 to 2.22 Å. Of the host's other atoms, these have drawn apart: O–Be from 1.64 to 2.38 Å and O–Be from 1.64 to 2.60 Å. Its largest moments, in μB, are 0.54 on B."}}, {"method": "HSE06", "charge": -4, "stable_for_fermi_levels_eV": [8.64, 9.58], "net_spin_μB": 0, "structure": "One B lies 0.88 Å from a 4-fold site of Be, with 1 O at 1.62 Å and 5 Be at 1.80 to 1.94 Å. One F lies 0.85 Å from a 4-fold site of O, with 3 Be at 1.49 to 1.78 Å. Those two atoms are 2.20 Å apart. Of the host's other atoms, these have drawn together: Be–Be from 2.68 to 2.18 Å, Be–Be from 2.69 to 2.02 Å, Be–Be from 2.68 to 2.18 Å and Be–Be from 2.69 to 2.02 Å. Of the host's other atoms, these have drawn apart: O–Be from 1.64 to 2.73 Å and O–Be from 1.64 to 2.72 Å.", "energy_eV": {"HSE06": -264.219}, "of_which_Kumagai_Oba_correction_eV": 3.644, "nearest_atoms": ["B 0.00 -0.74 0.82", "F 0.00 0.74 -0.82", "Be 0.00 0.14 -2.18", "O 0.00 -1.42 2.29", "Be -1.16 0.68 0.52", "Be 1.17 0.68 0.52", "Be 0.00 0.26 2.31", "Be -1.82 -1.22 0.36", "Be 1.82 -1.22 0.36", "O 1.41 0.90 -2.57", "O -1.41 0.90 -2.57"], "next_state_found": {"method": "HSE06", "higher_by_eV": {"HSE06": 0.33}, "net_spin_μB": 0, "structure": "One F lies 0.69 Å from a 4-fold site of O, with 3 Be at 1.58 to 1.66 Å. One B lies 0.66 Å from a 4-fold site of Be, with 1 O at 1.59 Å and 5 Be at 2.03 to 2.05 Å. Those two atoms are 2.45 Å apart. Of the host's other atoms, these have drawn together: Be–Be from 2.69 to 2.15 Å, Be–Be from 2.69 to 1.97 Å and Be–Be from 2.69 to 1.95 Å. Of the host's other atoms, these have drawn apart: O–Be from 1.64 to 2.35 Å, Be–O from 1.64 to 2.53 Å, O–Be from 1.64 to 2.37 Å, O–Be from 1.64 to 2.62 Å and O–Be from 1.64 to 2.81 Å."}}, {"method": "HSE06", "charge": -5, "stable_for_fermi_levels_eV": null, "net_spin_μB": 1, "structure": "One F lies between the sites, with 3 Be at 1.49 to 1.81 Å. One B lies about midway between a 4-fold site of O and a 4-fold site of Be, both empty, with 6 Be at 1.82 to 2.03 Å and 1 F at 2.24 Å. Those two atoms are 2.24 Å apart. Of the host's other atoms, these have drawn together: Be–Be from 2.68 to 1.97 Å, O–Be from 2.72 to 1.65 Å, Be–Be from 2.68 to 2.12 Å and Be–Be from 2.68 to 2.16 Å. Of the host's other atoms, these have drawn apart: O–Be from 1.64 to 2.77 Å, Be–O from 1.65 to 2.85 Å, O–Be from 1.64 to 2.80 Å and O–Be from 1.64 to 2.66 Å. Its largest moments, in μB, are 0.47 on B and 0.11 on Be.", "energy_eV": {"HSE06": -254.301}, "of_which_Kumagai_Oba_correction_eV": 5.404}], "search": {"charges_tried": [-6, -5, -4, -3, -2, -1, 0, 1, 2], "r2SCAN_relaxations_in_the_small_cell": 463, "r2SCAN_relaxations_in_the_main_cell": 67, "HSE06_relaxations": 36}, "host_crystal": {"lattice": "relaxed in r²SCAN", "primitive_cell_Å": ["2.6903 0.0000 0.0000", "-1.3452 2.3299 0.0000", "0.0000 0.0000 4.3696"], "atoms_Å": ["Be 0.0000 1.5532 0.0005", "Be 1.3452 0.7766 2.1854", "O 0.0000 1.5532 1.6512", "O 1.3452 0.7766 3.8360"], "static_permittivity_in_r2SCAN_xx_yy_zz": [6.7, 6.7, 7.5], "supercells": {"small": {"atoms": 104, "nearest_image_Å": 9.7}, "main": {"atoms": 224, "nearest_image_Å": 12.5, "matrix": [[-3, -5, 1], [-5, -3, -1], [4, 1, -2]], "k_point": [0.105, -0.188, -0.333]}, "large": {"atoms": 456, "nearest_image_Å": 16}}}, "notes_on_the_results": {"notes_with_values_in_HSE06_unless_they_name_another_method": ["B_Be–F_O(-3) is metastable: in r²SCAN the same atoms are 0.62 eV lower as another defect, which isn't counted and wasn't itself searched. There: One B lies on a 4-fold site of O, with 1 F at 1.44 Å and 4 Be at 1.77 to 1.96 Å. One F lies 0.88 Å from a 4-fold site of Be, with 1 B at 1.44 Å, 4 Be at 1.86 to 2.39 Å and 2 O at 2.11 to 2.17 Å. Those two atoms are 1.44 Å apart. Of the host's other atoms, these have drawn together: Be–O from 2.72 to 1.64 Å and Be–Be from 2.68 to 2.12 Å. Of the host's other atoms, these have drawn apart: Be–O from 1.65 to 2.33 Å and Be–O from 1.65 to 2.56 Å. Its largest moments, in μB, are 0.49 on B and 0.21 on Be.", "B_Be–F_O(-4) is metastable: in r²SCAN the same atoms are 0.92 eV lower as another defect, which isn't counted and wasn't itself searched. There: One Be lies between the sites, with 3 O at 1.53 to 1.92 Å, 1 B at 2.05 Å and 1 Be at 2.05 Å. One B lies on a 4-fold site of O, with 1 F at 1.48 Å and 5 Be at 1.75 to 2.05 Å. One F lies between the sites, with 1 B at 1.48 Å, 3 Be at 1.69 to 2.21 Å and 2 O at 2.14 to 2.20 Å. A 4-fold site of Be is empty, 1.04 Å from the Be, 3.06 Å from the B and 3.60 Å from the F. A 4-fold site of Be is empty, 1.81 Å from the Be, 1.61 Å from the B and 1.06 Å from the F. The two empty sites are 2.69 Å apart. Of the host's other atoms, these have drawn together: Be–Be from 2.68 to 2.22 Å, Be–Be from 2.68 to 2.11 Å and Be–Be from 2.68 to 2.06 Å. Of the host's other atoms, these have drawn apart: Be–O from 1.65 to 2.68 Å.", "B_Be–F_O(-4) has a charge correction of 3.6 eV, so its energy is less sure.", "In r²SCAN, at some Fermi levels, the atoms of B_Be–F_O are lower as another defect of charge -3, which isn't counted. There: One B lies on a 4-fold site of O, with 1 F at 1.44 Å and 4 Be at 1.77 to 1.96 Å. One F lies 0.88 Å from a 4-fold site of Be, with 1 B at 1.44 Å, 4 Be at 1.86 to 2.39 Å and 2 O at 2.11 to 2.17 Å. Those two atoms are 1.44 Å apart. Of the host's other atoms, these have drawn together: Be–O from 2.72 to 1.64 Å and Be–Be from 2.68 to 2.12 Å. Of the host's other atoms, these have drawn apart: Be–O from 1.65 to 2.33 Å and Be–O from 1.65 to 2.56 Å. Its largest moments, in μB, are 0.49 on B and 0.21 on Be.", "B_Be(-4) is metastable: in r²SCAN the same atoms are 0.16 eV lower as another defect, which isn't counted and wasn't itself searched. There: One O lies between the sites, with 1 B at 1.43 Å and 3 Be at 1.53 to 1.72 Å. One B lies on a 4-fold site of O, with 1 O at 1.43 Å and 4 Be at 1.75 to 1.90 Å. A 4-fold site of Be is empty, 1.18 Å from the O and 1.52 Å from the B. Those two atoms are 1.43 Å apart. Of the host's other atoms, these have drawn together: Be–Be from 2.68 to 2.15 Å, O–Be from 2.72 to 1.63 Å and Be–Be from 2.68 to 2.20 Å. Of the host's other atoms, these have drawn apart: O–Be from 1.64 to 2.23 Å, Be–O from 1.65 to 2.36 Å and Be–O from 1.65 to 2.67 Å. Its largest moments, in μB, are 0.43 on B, 0.16 on Be and 0.11 on O.", "B_Be(-4) has a charge correction of 3.5 eV, so its energy is less sure.", "B_Be(-4) fits a point charge poorly, so its correction may be off by 0.2 eV, by a rough estimate.", "B_Be(-5) has a state in which atoms of the host have left their sites to take the further electrons, which isn't counted. It would lie under the more positive charges for a Fermi level above 8.62 eV.", "F_O(-3) has more electrons than such parts usually hold, near the conduction band, so some may be the host's own.", "As the cell gives it, F_O would also take the charge -5 within 0.3 eV of the conduction band. That isn't counted, as those electrons may be the host's own, and so may those of any level as near to that band."]}, "run_times": ["search of many r²SCAN relaxations, four at a time, in the small cell, 13 runs (104 atoms): 526 to 2,159 s each on 16 vCPUs (AMD EPYC, Intel Xeon).", "r²SCAN relaxation, in the main cell, 72 runs: 31 to 248 s each on 8 vCPUs (AMD EPYC, Intel Xeon).", "HSE06 band edges, in the primitive cell (4 atoms): 8 s on 32 vCPUs (AMD EPYC).", "r²SCAN band edges, in the primitive cell, 2 runs (4 atoms): 6 to 8 s each on 32 vCPUs (AMD EPYC).", "HSE06 relaxation, in the main cell, 37 runs: 5 to 16 s each on one H100.", "r²SCAN relaxation, in the large cell, 8 runs: 4 to 9 s each on one H100.", "PBE0 relaxation, in the main cell, 8 runs: 5 to 7 s each on one H100.", "PBE0 band edges, in the primitive cell (4 atoms): 6 s on 32 vCPUs (AMD EPYC)."]}